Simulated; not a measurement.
{"material": "amorphous SiO₂/largely crystalline HfO₂ with an oxide layer of 75% Pm and 25% Mg", "family": "dipole layers between amorphous silica and largely crystalline hafnia", "design": {"dopant": "Pm", "codopant": "Mg", "share": 25}, "added_cations_1e14_per_cm2": {"Mg": 1.81, "Pm": 5.44}, "method": "Learned potentials made this structure. NEP89 quenched the two films, and PET-MAD relaxed them, and then, with every mass set to 25 u, melted the middle of the stack at 5000 K, held it at 3200 K for 4.5 ps, cooled it to 1400 K in 9 ps and then to 100 K, and relaxed it. r²SCAN in our DFT code at 500 eV (PAW, Γ point, dipole correction) then relaxed it for up to 12 steps, towards 0.12 eV/Å. Atoms tagged 0 stayed where the potentials put them, and those tagged 2 moved as one body. The undoped stacks' and crystalline oxides' values were calculated beforehand in our DFT code, with the same PAW files. A threshold shift is the vacuum step of a blank, which is the same stack with a layer of HfO₂, less this stack's. The learned potential is poor for open 4f shells, so it melted La in place of Pm, and only the DFT relaxation tells the two apart. There Pm is trivalent, with its 4f electrons held in the core, so their levels are left out of the gap.", "check_against_measurements": "This method missed its check: for six elements, differences between mean shifts were 0.32 V off, where 0.25 was allowed and predicting no change gives 0.44. That supports a large change's direction, and not its size. The other quantities are unchecked. No measured shift was compared for Pm.", "limits": "There is no silicon channel, gate metal or fixed charge, and the layer was put at the interface by hand. The potentials have no explicit long-range electrostatics. PET-MAD's energies favour large dipoles more than r²SCAN's do, so it probably exaggerates differences between layers. The slab's free faces can set its gap. The melt's height is fixed by an assumed volume for each oxide, which the added thickness mostly repeats.", "note": "This is one small glass. Its step scatters from glass to glass by 0.6 to 1.2 V, depending on the layer, so only the mean of many is a prediction. A state's shares are as our DFT code divides it among the atoms, and another division would give other shares.", "caution": "Some of these results are doubtful; see the notes after them.", "zero_of_the_shifts": "The blank only adds HfO₂ to HfO₂, which should shift nothing, yet its vacuum step lies 0.26 ± 0.05 V from that of the stack with no layer, for an unknown cause. So the zero of these shifts is unsure by about that much, and those from the blank were mostly more negative than the measured ones.", "threshold_shift_of_all_cells_V": {"mean": -0.619, "standard_error": 0.078, "cells": 128, "mean_from_the_stack_with_no_layer": -0.355}, "r2SCAN": {"vacuum_step_hafnia_less_silica_eV": -0.932, "slab_gap_eV": 3.846, "highest_filled_state_shares": {"Si": 0.0, "O": 0.95, "Hf": 0.03, "Pm": 0.02, "Mg": 0.0}, "lowest_empty_state_shares": {"Si": 0.0, "O": 0.41, "Hf": 0.59, "Pm": 0.0, "Mg": 0.0}, "threshold_shift_V": -1.09, "largest_force_left_eV_per_angstrom": 0.049, "dopants": {"Mg": {"effective_coordination_number": 4.32, "oxygen_bond_angstrom": 1.959, "share_of_its_oxygens_on_Si": 0.78, "share_of_its_oxygens_on_Hf": 0.44}, "Pm": {"effective_coordination_number": 5.79, "oxygen_bond_angstrom": 2.366, "share_of_its_oxygens_on_Si": 0.58, "share_of_its_oxygens_on_Hf": 0.5}}, "Si_O_Si_bridges": 40, "oxygens_on_one_Si": 16, "O_O_bonds": 0}, "structure_from_the_learned_potentials": {"cell_angstrom": [10.5, 10.5, 29.0], "elements": "Si O Si O Si O Si Si O O O Si O Si O O O Si O O O O Si O Si O O O O Si O O O O O O Si Si Si Si Si O O O O O Si O O O O O O O O O Si O O O Si Si O O O Si O Si O O Si Si O O Hf Hf O O Hf O Hf O O O O Hf Hf O Hf O Hf O O Hf O O O O O Hf O Hf O O O O Hf O O O O Hf O O Hf O O Hf Hf O O Hf O Hf Hf O Hf O O O Hf O O O Hf O O O O O O Hf Hf O O O O O O Pm O O Mg Pm O Pm O Pm Mg O Pm O Pm", "tags": "0101000011111101111111011001100100101110100001111000001000010100110100101212211221211221122211122111212111112212111122111222121212212212221212221111111111111111111", "positions_angstrom": [[3.743, 9.258, 7.241], [2.903, 3.148, 13.031], [0.996, 9.025, 6.4], [2.967, 4.478, 9.808], [5.669, 6.847, 7.407], [3.729, 0.395, 7.455], [1.188, 6.043, 6.08], [9.689, 3.949, 5.849], [6.466, 9.77, 11.713], [3.298, 8.881, 12.321], [4.43, 0.988, 12.942], [8.716, 1.237, 9.312], [1.803, 6.944, 9.958], [2.675, 5.806, 10.789], [6.398, 7.084, 8.832], [7.492, 7.66, 16.026], [1.853, 0.638, 12.437], [3.1, 1.678, 12.33], [10.268, 4.53, 10.0], [7.606, 5.266, 10.582], [7.474, 1.406, 13.553], [8.822, 4.05, 12.374], [3.985, 4.706, 6.202], [9.284, 1.416, 15.846], [9.912, 8.274, 13.694], [5.349, 4.508, 5.276], [6.988, 3.467, 7.11], [8.562, 2.62, 10.192], [8.722, 9.052, 12.83], [10.188, 5.199, 8.515], [9.614, 4.097, 7.476], [8.64, 0.032, 10.43], [8.946, 6.193, 8.799], [3.477, 3.138, 6.44], [1.738, 5.322, 12.064], [4.702, 2.614, 8.522], [1.882, 9.512, 12.079], [6.851, 2.613, 14.466], [1.97, 4.44, 13.404], [4.295, 1.884, 7.137], [4.08, 3.281, 9.925], [2.595, 9.152, 6.092], [4.532, 5.652, 7.452], [8.241, 4.316, 5.144], [0.747, 9.041, 8.01], [3.441, 1.989, 10.734], [3.553, 6.272, 15.705], [8.065, 7.894, 10.623], [4.094, 6.22, 11.425], [8.18, 1.117, 6.105], [0.695, 7.567, 5.733], [9.844, 1.242, 8.115], [0.072, 10.287, 5.912], [0.232, 5.026, 5.263], [1.378, 9.446, 10.505], [2.716, 5.594, 5.677], [6.854, 4.629, 5.958], [5.634, 1.477, 6.325], [7.288, 1.22, 8.516], [0.769, 8.685, 12.953], [9.772, 1.103, 6.463], [8.885, 4.133, 10.82], [5.046, 8.304, 6.905], [3.22, 8.6, 8.634], [5.349, 3.738, 10.806], [7.709, 6.64, 9.677], [6.85, 6.189, 6.468], [1.737, 8.464, 9.284], [0.929, 5.877, 7.691], [10.278, 2.436, 5.665], [7.97, 9.318, 11.395], [7.044, 1.832, 7.02], [2.725, 5.349, 14.61], [3.063, 3.064, 21.844], [3.422, 2.951, 19.549], [1.814, 6.555, 23.43], [5.918, 4.81, 23.854], [8.766, 9.885, 17.614], [3.641, 6.453, 19.132], [0.668, 4.806, 23.856], [1.815, 3.058, 23.43], [4.888, 1.564, 20.19], [8.312, 3.057, 21.844], [7.115, 0.692, 19.596], [4.178, 4.83, 20.145], [9.726, 8.306, 22.326], [7.064, 3.058, 23.431], [1.827, 4.242, 19.061], [0.341, 2.954, 19.698], [0.67, 8.306, 23.85], [4.477, 8.31, 22.326], [5.592, 10.059, 22.04], [5.499, 6.836, 18.344], [2.231, 9.703, 19.845], [8.605, 6.438, 18.376], [0.67, 1.308, 23.853], [8.312, 6.561, 21.843], [5.792, 3.332, 13.469], [6.344, 1.871, 15.818], [5.556, 7.969, 16.279], [3.111, 4.811, 23.802], [7.116, 6.577, 19.64], [0.34, 6.554, 22.04], [3.787, 2.74, 17.655], [9.679, 8.178, 20.242], [0.35, 7.277, 17.458], [5.529, 9.941, 19.391], [5.778, 9.691, 17.433], [0.342, 3.058, 22.04], [3.061, 10.057, 21.842], [9.49, 1.457, 20.248], [9.727, 4.806, 22.327], [10.483, 2.668, 17.785], [4.284, 8.393, 20.202], [8.826, 10.001, 19.536], [1.9, 1.651, 19.92], [8.362, 1.311, 23.802], [1.813, 10.056, 23.427], [9.307, 6.878, 16.328], [7.874, 3.781, 14.948], [7.064, 8.634, 19.816], [9.727, 1.308, 22.326], [5.919, 1.308, 23.855], [7.063, 6.559, 23.429], [7.059, 2.723, 20.093], [3.112, 8.308, 23.801], [0.052, 6.663, 19.326], [3.111, 1.31, 23.795], [1.932, 7.579, 19.529], [8.358, 4.809, 23.799], [4.477, 4.809, 22.327], [9.995, 4.807, 20.201], [8.362, 8.309, 23.802], [8.311, 10.06, 21.845], [8.761, 3.098, 16.706], [5.591, 3.058, 22.042], [3.062, 6.558, 21.843], [5.92, 8.311, 23.853], [0.715, 3.903, 14.193], [0.338, 10.057, 22.04], [3.486, 10.268, 18.516], [4.479, 1.308, 22.324], [7.065, 10.058, 23.431], [5.591, 6.56, 22.039], [0.5, 10.035, 19.024], [6.798, 4.704, 20.204], [9.61, 6.711, 14.08], [3.444, 7.86, 16.025], [9.712, 4.899, 16.246], [1.765, 3.662, 16.549], [9.866, 8.881, 15.211], [5.106, 6.187, 15.171], [9.467, 4.675, 14.067], [0.46, 10.47, 16.739], [7.659, 3.056, 18.303], [6.335, 1.726, 11.625], [2.079, 1.404, 15.965], [5.736, 5.374, 12.6], [4.906, 9.562, 12.984], [3.216, 5.642, 17.2], [4.226, 0.851, 16.329], [5.543, 9.344, 14.816], [7.73, 10.229, 15.474]]}, "structure_after_r2SCAN": {"cell_angstrom": [10.5, 10.5, 29.0], "elements": "Si O Si O Si O Si Si O O O Si O Si O O O Si O O O O Si O Si O O O O Si O O O O O O Si Si Si Si Si O O O O O Si O O O O O O O O O Si O O O Si Si O O O Si O Si O O Si Si O O Hf Hf O O Hf O Hf O O O O Hf Hf O Hf O Hf O O Hf O O O O O Hf O Hf O O O O Hf O O O O Hf O O Hf O O Hf Hf O O Hf O Hf Hf O Hf O O O Hf O O O Hf O O O O O O Hf Hf O O O O O O Pm O O Mg Pm O Pm O Pm Mg O Pm O Pm", "tags": "0101000011111101111111011001100100101110100001111000001000010100110100101212211221211221122211122111212111112212111122111222121212212212221212221111111111111111111", "positions_angstrom": [[3.743, 9.258, 7.241], [3.008, 3.198, 12.928], [0.996, 9.025, 6.4], [3.003, 4.559, 9.709], [5.669, 6.847, 7.407], [3.729, 0.395, 7.455], [1.188, 6.043, 6.08], [9.689, 3.949, 5.849], [6.514, 9.866, 11.568], [3.386, 8.97, 12.119], [4.506, 1.051, 12.733], [8.723, 1.264, 9.298], [1.785, 7.002, 9.951], [2.717, 5.864, 10.718], [6.398, 7.084, 8.832], [7.73, 7.847, 15.686], [1.896, 0.694, 12.409], [3.132, 1.732, 12.222], [10.291, 4.512, 9.974], [7.604, 5.286, 10.595], [7.646, 1.469, 13.339], [8.958, 4.089, 12.33], [3.985, 4.706, 6.202], [9.501, 1.517, 15.45], [10.032, 8.384, 13.526], [5.349, 4.508, 5.276], [6.988, 3.467, 7.11], [8.521, 2.646, 10.173], [8.776, 9.156, 12.755], [10.188, 5.199, 8.515], [9.614, 4.097, 7.476], [8.731, 0.046, 10.373], [8.946, 6.193, 8.799], [3.477, 3.138, 6.44], [1.762, 5.344, 11.96], [4.702, 2.614, 8.522], [1.966, 9.603, 11.948], [7.051, 2.661, 14.294], [2.078, 4.484, 13.282], [4.295, 1.884, 7.137], [4.055, 3.318, 9.881], [2.595, 9.152, 6.092], [4.532, 5.652, 7.452], [8.241, 4.316, 5.144], [0.747, 9.041, 8.01], [3.307, 2.057, 10.617], [3.829, 6.344, 15.416], [8.082, 7.921, 10.604], [4.131, 6.264, 11.355], [8.18, 1.117, 6.105], [0.695, 7.567, 5.733], [9.844, 1.242, 8.115], [0.072, 10.287, 5.912], [0.232, 5.026, 5.263], [1.417, 9.59, 10.4], [2.716, 5.594, 5.677], [6.854, 4.629, 5.958], [5.634, 1.477, 6.325], [7.288, 1.22, 8.516], [0.87, 8.705, 12.741], [9.772, 1.103, 6.463], [8.909, 4.145, 10.792], [5.046, 8.304, 6.905], [3.22, 8.6, 8.634], [5.329, 3.715, 10.78], [7.716, 6.659, 9.677], [6.85, 6.189, 6.468], [1.739, 8.506, 9.27], [0.929, 5.877, 7.691], [10.278, 2.436, 5.665], [8.013, 9.381, 11.32], [7.044, 1.832, 7.02], [2.947, 5.384, 14.403], [3.426, 3.201, 21.464], [3.768, 3.07, 19.198], [2.177, 6.692, 23.05], [6.281, 4.947, 23.474], [9.005, 10.053, 17.264], [3.979, 6.623, 18.812], [1.031, 4.943, 23.477], [2.178, 3.195, 23.05], [5.173, 1.658, 19.844], [8.676, 3.194, 21.464], [7.434, 0.859, 19.258], [4.486, 4.964, 19.775], [10.089, 8.443, 21.946], [7.428, 3.195, 23.051], [2.165, 4.277, 18.632], [0.667, 3.058, 19.281], [1.033, 8.443, 23.47], [4.84, 8.447, 21.946], [5.955, 10.196, 21.661], [5.835, 6.967, 18.002], [2.491, 9.932, 19.453], [8.911, 6.654, 18.118], [1.033, 1.445, 23.473], [8.675, 6.698, 21.464], [5.928, 3.333, 13.339], [6.558, 1.859, 15.614], [5.819, 8.082, 16.012], [3.474, 4.948, 23.422], [7.412, 6.733, 19.352], [0.703, 6.691, 21.661], [4.154, 2.795, 17.312], [10.071, 8.371, 19.883], [0.69, 7.344, 17.139], [5.866, 10.085, 19.084], [6.104, 9.792, 17.133], [0.706, 3.195, 21.66], [3.424, 10.194, 21.462], [9.836, 1.586, 19.875], [10.09, 4.943, 21.947], [10.922, 2.688, 17.338], [4.679, 8.487, 19.845], [9.157, 10.148, 19.158], [2.227, 1.758, 19.599], [8.725, 1.448, 23.422], [2.176, 10.193, 23.047], [9.547, 7.051, 16.118], [8.028, 3.861, 14.778], [7.409, 8.789, 19.496], [10.09, 1.446, 21.946], [6.282, 1.445, 23.476], [7.426, 6.696, 23.049], [7.457, 2.874, 19.753], [3.475, 8.445, 23.421], [0.412, 6.82, 19.001], [3.474, 1.447, 23.415], [2.275, 7.751, 19.188], [8.722, 4.946, 23.419], [4.84, 4.946, 21.947], [10.377, 4.926, 19.824], [8.725, 8.446, 23.422], [8.674, 10.197, 21.465], [9.154, 3.222, 16.372], [5.954, 3.196, 21.662], [3.425, 6.696, 21.464], [6.283, 8.448, 23.473], [0.863, 3.972, 14.149], [0.701, 10.194, 21.66], [3.824, 10.397, 18.17], [4.842, 1.445, 21.945], [7.428, 10.196, 23.051], [5.954, 6.697, 21.659], [0.815, 10.221, 18.539], [7.092, 4.837, 19.854], [9.753, 6.832, 13.887], [3.72, 7.922, 15.75], [9.88, 5.09, 16.006], [2.244, 3.669, 16.271], [10.09, 9.042, 15.012], [5.346, 6.288, 14.765], [9.637, 4.841, 13.924], [0.654, 10.756, 16.312], [8.211, 3.224, 18.044], [6.366, 1.764, 11.56], [2.434, 1.469, 15.611], [5.769, 5.348, 12.471], [4.982, 9.626, 12.818], [3.588, 5.692, 16.907], [4.518, 0.859, 16.075], [5.718, 9.534, 14.609], [7.929, 10.333, 15.216]]}, "notes_on_the_results": {"known_limit": "Where our DFT code holds a lanthanide's 4f shell in the core, it uses pslibrary's PAW files with an added f projector. That projector was set by agreement with VASP, so a repeat in VASP isn't wholly independent. "}, "run_times": ["melt and quench of 2 cells with the learned potential PET-MAD, 64 runs (163 atoms): 2,687 to 6,973 s each on 4 vCPUs (AMD EPYC, Intel Xeon).", "r²SCAN relaxation in our DFT code, 128 runs (163 atoms): 160 to 1,145 s each on 16 vCPUs (AMD EPYC, Intel Xeon).", "HSE06 single point in our DFT code, 4 runs (163 atoms): 549 to 961 s each on 16 vCPUs (AMD EPYC, Intel Xeon)."]}